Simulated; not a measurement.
{"formula": "TiBe12", "space_group": "I4/mmm", "property": "relaxed structure and ground state", "method": {"name": "vdW-DF3-opt2", "program": "VASP 6.6.1", "in_general": "The crystal is relaxed with density functional theory in VASP, a plane-wave PAW code, using vdW-DF3-opt2, a nonlocal van der Waals functional, with spin. DFT starts from a learned potential's guess (PET-MAD or PET-OMat) where that lies near the starting structure, and from the starting structure too where the guess goes far. A few collinear magnetic orders are tried wherever a moment survives, and the relaxation keeps the starting symmetry unless such an order lowers it. All this is at 0 K, for perfectly ordered crystals, without zero-point energy, spin–orbit coupling or a Hubbard U. VASP gives the energies, forces and stresses, and our own optimiser moves the atoms and the cell, with the stress corrected for the finite cutoff."}, "structure": {"cell": {"a": 7.298, "c": 4.125}, "sites": [["Ti", "2a", 0, 0, 0], ["Be", "8f", 0.25, 0.25, 0.25], ["Be", "8i", 0.3513, 0, 0], ["Be", "8j", 0.2825, 0.5, 0]], "relaxed_in": "vdW-DF3-opt2", "starting_structure": "a calculated one from the Materials Project", "before_relaxation": {"space_group": "I4/mmm", "cell": {"a": 7.325, "c": 4.164}, "sites": [["Ti", "2a", 0, 0, 0], ["Be", "8f", 0.25, 0.25, 0.25], ["Be", "8i", 0.3508, 0, 0], ["Be", "8j", 0.2829, 0.5, 0]]}}, "values": {"volume_Å3_per_atom": 8.45, "density_g_per_cm3": 2.36, "formation_energy_eV_per_atom": -0.147, "band_gap_eV": 0.0, "magnetic_order": "none"}, "notes_on_the_results": {"notes": ["Relaxed TiBe₁₂: space group I4/mmm, 13 atoms in the primitive cell, 8.45 Å³ per atom, 2.36 g/cm³", "Neighbours: Ti has 20 Be (4 at 2.56, 8 at 2.60 and 8 at 2.78 Å). Be1 has 10 Be (2 at 2.06, 4 at 2.11 and 4 at 2.22 Å) and 2 Ti at 2.78 Å [icosahedron]. Be2 has 13 Be at 2.17 to 2.57 Å and 1 Ti at 2.56 Å. Be3 has 10 Be at 2.11 to 2.33 Å and 2 Ti at 2.60 Å [distorted icosahedron].", "Formation energy: −0.147 eV per atom, from ω-Ti (space group P6/mmm; vdW-DF3-opt2 puts this form 12 meV per atom lower than hcp Ti) and hcp Be (space group P6_3/mmc).", "Magnetism: no moments survive from a start with parallel spins.", "Band gap (vdW-DF3-opt2): none, so it is a metal. The density of states at the Fermi level, averaged over about 0.1 eV, is 0.23 per eV per atom."]}, "run_times": {"this_calculation": ["VASP, vdW-DF3-opt2 single point, 2 runs (13 atoms): 28 s (45 k-points, spin-polarised, light settings) and 56 s (500 k-points) on 16 vCPUs (AMD EPYC).", "The learned potential PET-OMat, finite-difference Hessian to precondition DFT's relaxation (13 atoms): 9 s on 4 vCPUs (AMD EPYC).", "VASP, vdW-DF3-opt2 relaxation (13 atoms, 160 k-points, 4 steps): 1.8 min on 16 vCPUs (AMD EPYC).", "VASP, vdW-DF3-opt2 single point with band energies (13 atoms, 384 k-points, bands at 140 k-points): 77 s on 16 vCPUs (AMD EPYC).", "Together these used 72 vCPU-minutes."]}}